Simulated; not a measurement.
{"formula": "GaP", "space_group": "F-43m", "property": "the electronic and static permittivities, Born charges and optical vibrations at Γ", "method": {"name": "the dielectric response, starting from the crystal as relaxed in RPBE", "program": "our DFT code", "run_in": "RPBE", "as_run": ["Our DFT code calculated the response to a field and the vibrations at Γ by perturbation theory in RPBE, for the relaxed crystal. The k-mesh may be coarse for the vibrations. It wasn't refined further, since a small error in their forces would change the static permittivity by under 4%."], "by_quantity": ["birefringence: RPBE, of the electrons alone, at long wavelengths; in size", "refractive index: RPBE, of the electrons alone, at long wavelengths"], "in_general": "Perturbation theory gives the electronic permittivity and, except in most magnets, the Born charges. Where it can't take the ground state's functional, another stands in. Harmonic vibrations give the ions' part. Against measurements, r²SCAN's electronic permittivity was typically 5% off (HSE06's 2%), at worst 31% high or 66% low, and the top frequency 3%. Across 120 crystals, r²SCAN's static permittivity was typically 4% off below 20, and 21% above. Our DFT code gives the electrons' response and force constants. A repeat uses VASP. Our own scripts take slopes where runs give only forces or Berry phases, impose symmetry and sum rules, find the modes, and apply Gonze and Lee's formulas.", "caveats": ["In our tests r²SCAN's ε∞ was 7% above measurement in GaAs, but 29% in Cu₂O, whose band edge has d states."]}, "notes": ["Our DFT code calculated the response to a field and the vibrations at Γ by perturbation theory in RPBE, for the relaxed crystal. The k-mesh may be coarse for the vibrations. It wasn't refined further, since a small error in their forces would change the static permittivity by under 4%."], "caution": "Some of these results are doubtful; see the notes after them.", "values": {"electronic_permittivity": 10.54, "static_permittivity": 13.0, "refractive_index": 3.247, "birefringence": 0, "lowest_optical_vibration_at_Γ_in_cm⁻¹": 336, "highest_vibration_at_Γ_without_the_longitudinal_shift_in_cm⁻¹": 336, "highest_vibration_at_Γ_with_the_longitudinal_shift_in_cm⁻¹": 373}, "structure": {"cell": {"a": 5.555}, "sites": [["Ga", "4a", 0, 0, 0], ["P", "4c", 0.25, 0.25, 0.25]], "relaxed_in": "RPBE", "starting_structure": "a measured one from the Crystallography Open Database"}, "notes_on_the_results": {"notes": ["Electronic permittivity ε∞, with the ions held: 10.54. Well below the gap and above the vibrations, the mean gives a refractive index of 3.247. In RPBE, whose gaps are usually too narrow, the least direct gap is only 1.49 eV, so the index and the figures that follow from it may be too large. In our tests r²SCAN's ε∞ was 7% above measurement in GaAs, but 29% in Cu₂O, whose band edge has d states.", "Born charges in e, as means over directions: Ga +2.26, P −2.26.", "Static permittivity, with the ions free and the cell held: 13.0. The ions' part comes from the vibration at 336 cm⁻¹, whose kinetic energy is 69% P and 31% Ga.", "Optical vibrations at Γ, without the longitudinal shift, in cm⁻¹: 336* (×3). Those marked * are infrared-active. With the field that a long polar wave brings, the highest frequency in any direction is 373 cm⁻¹."], "on_the_method": {"caveats": ["In RPBE, whose gaps are usually too narrow, the least direct gap is only 1.49 eV, so the index and the figures that follow from it may be too large."]}}, "run_times": {"this_calculation": ["Our DFT code, RPBE DFPT Γ-point phonons, permittivity and Born charges with their ground state (2 atoms, 8×8×8 k-mesh, 10×10×10 non-uniform k-mesh for the field's response in a reduced basis): 11 s on 4 vCPUs (Intel Xeon)."]}}